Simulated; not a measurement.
{"formula": "K3Na3CdBr8", "space_group": "R-3m", "property": "spin–orbit splittings at the band edges", "method": {"name": "r²SCAN with spin–orbit coupling", "program": "dft", "known_error": "In our tests on 11 semiconductors with no atom heavier than tellurium, r²SCAN's split-off energies were typically 5% under the measured ones (in Carrier and Wei, arXiv:cond-mat/0403409), while its gaps are usually too narrow, and its spin splittings have had only one test against measurement (Sakano et al., arXiv:1205.3005)."}, "notes": ["The bands, and so the gap, were made self-consistent with spin–orbit coupling, with no atom moved.", "The crystal has an inversion, which with time reversal keeps every level twofold, so no band's spins are split.", "The remaining notes are on the crystal's structure and ground state.", "The gap of a halide in r²SCAN+rVV10 is typically 25 to 35% too narrow, by our tests."], "structure": {"cell": {"a": 8.537, "c": 22.303}, "sites": [["K", "9d", 0.5, 0, 0.5], ["Na", "9e", 0.5, 0, 0], ["Cd", "3a", 0, 0, 0], ["Br", "6c", 0, 0, 0.2593], ["Br", "18h", 0.158, 0.842, 0.0702]], "relaxed_in": "r²SCAN+rVV10", "starting_structure": "a calculated one from the Alexandria database"}, "values": {"r²SCAN_gap_without_the_coupling_eV": 4.0, "r²SCAN_gap_with_the_coupling_eV": 3.95, "valence_top_at": "Γ", "conduction_bottom_at": "Γ", "valence_spin_splitting_meV": 0, "valence_spin_splitting_coefficient_α_eV_Å": 0, "conduction_spin_splitting_meV": 0, "conduction_spin_splitting_coefficient_α_eV_Å": 0}, "ground_state": {"method": "r²SCAN+rVV10", "program": "dft", "energy_above_hull_meV_per_atom": 22, "magnetic_order": "none"}, "notes_on_the_results": {"notes": ["Without the coupling, neither edge is a threefold level that lies clear of the other bands, so no split-off energy is given."]}, "run_times": {"this_property": ["r²SCAN single point, 2 runs (15 atoms): 11 s (25 k-points) and 16 s (108 k-points) on 4 vCPUs (Intel Xeon).", "r²SCAN single point with band energies (15 atoms, 25 k-points, bands at 35 k-points): 8 s on 16 vCPUs (AMD EPYC).", "r²SCAN single point with band energies (15 atoms, 25 k-points, bands at 19 k-points): 11 s on 4 vCPUs (AMD EPYC).", "r²SCAN+SOC single point with band energies (15 atoms, 25 k-points, with a search for the band edges over many further k-points): 14 s on 16 vCPUs (AMD EPYC).", "Together these used 8.4 vCPU-minutes."]}}